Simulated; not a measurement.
{"formula": "Ca2Ta2VO8", "space_group": "C2/c", "property": "altermagnetism and spin splitting", "method": {"name": "r²SCAN+U (U = 1 eV on V)", "program": "dft", "known_error": "Its classing of a given order agreed with a second analysis for all 137 antiferromagnets in our tests, so it is as sure as the calculated order and structure."}, "notes": ["The values leave out spin–orbit coupling.", "The remaining notes are on the crystal's structure and ground state.", "In our tests on oxides, the gap in r²SCAN with a U missed measured ones by 0.5 eV on average, and was about as often too wide as too narrow.", "r²SCAN+U can choose the wrong magnetic order, or give one to a crystal that really has none."], "caution": "The crystal's structure or ground state is in some doubt; see the notes after the results.", "values": {"is_altermagnet": false, "largest_spin_moment_within_a_sphere_μB": 2.22}, "structure": {"cell": {"a": 18.749, "b": 6.277, "c": 5.441, "beta": 90.88}, "sites": [["Ca", "8f", 0.2079, 0.1807, 0.2454], ["Ta", "8f", 0.1114, 0.3504, 0.7615], ["V", "4e", 0, 0.1267, 0.25], ["O", "8f", 0.0575, 0.1473, 0.5918], ["O", "8f", 0.0694, 0.3732, 0.0968], ["O", "8f", 0.1816, 0.4419, 0.5047], ["O", "8f", 0.1845, 0.1514, 0.8457]], "relaxed_in": "r²SCAN+U (U = 1 eV on V)", "starting_structure": "a calculated one from the Materials Project"}, "ground_state": {"method": "r²SCAN+U", "program": "dft", "energy_above_hull_meV_per_atom": 95, "magnetic_order": "antiferromagnetic"}, "notes_on_the_results": {"notes": ["In the calculated order, spins are opposed in all of the V–V pairs at 3.15 Å. The real crystal's pattern can be another.", "It isn't an altermagnet, since an inversion takes one spin's atoms to the other's, which makes the two spins' bands the same at every k-point. None of the orders that were searched is one.", "The remaining notes are on the crystal's structure and ground state.", "The lowest calculated mixture of competing phases rests on the fitted energy of V, with which that metal's compounds are usually off by 0.1 eV for each of its atoms, and seldom by over 0.3. Alloys and other metal-rich compounds of V are left out in r²SCAN+U, and one of them might lower the mixture."]}}